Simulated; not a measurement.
{"formula": "MgPuF6", "space_group": "C2/m", "property": "electric field gradients and quadrupole couplings", "method": {"name": "r²SCAN+U (U = 1 eV on Pu)", "program": "dft", "known_error": "In our tests on 74 crystals, none a known magnet or with a U, 83 quadrupole couplings lay typically 10% from the measured ones, but small ones can be far off, and in four salts with nearly degenerate d orbitals Fe's Mössbauer splittings were mostly 1.6 to 3 times too large."}, "notes": ["The gradients are for atoms at rest. Vzz is the tensor's principal value of largest size. A coupling is the size of eQVzz/h, for the isotope's tabulated quadrupole moment Q (Stone, IAEA, INDC(NDS)-0833, 2021). A site's number counts its element's sites in the structure's order.", "Spin–orbit coupling is left out, which can move the gradients at and beside Pu. In our tests it moved some heavy elements' by next to nothing, and Bi's in Bi₂Se₃ by over half.", "The gradients are those of the magnetic state, whose order, uneven filling of the orbitals or slight distortion can give a site a gradient or an asymmetry that the structure's symmetry forbids. Where it makes a site's atoms differ, the largest is given. An NQR line leaves out the hyperfine field of that order, which would split it.", "The remaining notes are on the crystal's structure and ground state.", "r²SCAN+U can choose the wrong magnetic order, or give one to a crystal that really has none."], "caution": "The crystal's structure or ground state is in some doubt; see the notes after the results.", "values": {"sites": {"Mg": {"Vzz_1e21_V_per_m2": 0.049, "asymmetry": 0.22, "Vzz_axis": "at 43° to its shortest bond (to F)", "isotope": "25Mg", "quadrupole_coupling_size_MHz": 0.234, "highest_NQR_line_MHz": 0.07}, "Pu": {"Vzz_1e21_V_per_m2": null}, "F1": {"Vzz_1e21_V_per_m2": 5.58, "asymmetry": 0.24}, "F2": {"Vzz_1e21_V_per_m2": 6.23, "asymmetry": 0.04}}}, "structure": {"cell": {"a": 9.706, "b": 5.783, "c": 5.739, "beta": 123.66}, "sites": [["Mg", "2a", 0, 0, 0], ["Pu", "2d", 0, 0.5, 0.5], ["F", "4i", 0.2359, 0, 0.3175], ["F", "8j", 0.0463, 0.2418, 0.8082]], "relaxed_in": "r²SCAN+U (U = 1 eV on Pu)", "starting_structure": "a calculated one from the Open Quantum Materials Database"}, "ground_state": {"method": "r²SCAN+U", "program": "dft", "energy_above_hull_meV_per_atom": 59, "magnetic_order": "ferromagnetic", "kind_of_order_is_decided_in_this_method": false}, "notes_on_the_results": {"notes": ["In 10²¹ V/m², Vzz comes out as −37.7 (asymmetry 0.06) at Pu. That isn't given as a value, since the f shell may be partly filled, and this calculation can't be relied on for which of its orbitals are filled.", "The remaining notes are on the crystal's structure and ground state.", "The crystal's relaxation moved far from the starting structure.", "The crystal's relaxation began in space group Fm-3m with 8 atoms in the primitive cell, and didn't keep that symmetry.", "The ground state's moments on plutonium are the spins alone, without the orbital moments that spin–orbit coupling brings. The real moments on plutonium, and their order, may be quite different, or they may vanish.", "The magnetic order is undecided, since the lowest states are too close to rank with confidence.", "The electrons with a U may settle in several states, and this is the lowest that a search found in this cell. An order of f orbitals can distort a crystal far more here than it really does."]}, "run_times": {"this_property": ["r²SCAN+U single point with electric field gradients (8 atoms, 384 k-points, spin-polarised): 44 s on 16 vCPUs (Intel Xeon)."]}}